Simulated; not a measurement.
{"formula": "BeSiSb2", "space_group": "I-42d", "property": "Seebeck coefficient against doping and temperature", "of": {"carriers": "holes"}, "method": {"name": "Boltzmann equation at a constant relaxation time, on r²SCAN's bands with spin–orbit coupling and without rVV10", "program": "The DFT code and BoltzTraP2 26.3.1", "known_error": "In our tests on 18 doped crystals with gaps under 1 eV in r²SCAN, it missed 76 measured coefficients by 24 μV/K in the median, and nine in ten by under 100."}, "notes": ["BoltzTraP2 interpolated the bands from 209 k-points that symmetry leaves distinct, and misses further points near the edges by about 2 meV.", "The undoped values hang on the gap, and the coefficient above all on the assumption that electrons and holes have the same relaxation time. At 300 K they hold only for a perfect crystal, since a real one's defects can outnumber so few carriers.", "Each mass is that of one parabolic band with as many holes and the same conductivity or Seebeck coefficient. Those are of the holes alone, and count the undoped crystal's own among them.", "The values without an axis are for grains of all orientations side by side.", "While one sign of carrier conducts, the coefficient depends on how the relaxation time changes with energy, and not on its length. The second set of values has scattering in proportion to the density of states, which in doped crystals missed measurements by more, nearly always falling short, and sometimes had the wrong sign.", "Doping only moves the Fermi level in the static crystal's bands, which is crude at 10²¹ per cm³. Phonon drag and polarons are left out, and whether the crystal can be so doped or so heated isn't calculated.", "The remaining notes are on the crystal's structure and ground state.", "Without spin–orbit coupling, a narrow gap in r²SCAN+rVV10 of a compound of Sb, Te, Hg or Tl can be too wide as well as too narrow.", "With spin–orbit coupling a gap in r²SCAN+rVV10 is usually too narrow, so it needn't be nearer the real one than the gap without."], "caution": "Some of these results are doubtful; see the notes after them.", "structure": {"cell": {"a": 5.795, "c": 11.588}, "sites": [["Be", "4a", 0, 0, 0], ["Si", "4b", 0, 0, 0.5], ["Sb", "8d", 0.2283, 0.25, 0.125]], "relaxed_in": "r²SCAN+rVV10", "starting_structure": "a calculated one from the Alexandria database"}, "values": {"net_doping_per_cm3": [1e+18, 1e+19, 1e+20, 1e+21], "seebeck_coefficient_microvolt_per_K": {"300 K": [388, 201, 71, null], "600 K": [388, 297, 135, null], "900 K": [114, 297, 188, 77]}, "seebeck_coefficient_with_scattering_by_density_of_states_microvolt_per_K": {"300 K": [320, 144, 32, null], "600 K": [352, 227, 73, null], "900 K": [160, 242, 112, 28]}, "seebeck_coefficient_by_axis_microvolt_per_K": {"a": {"300 K": [388, 201, 71, null], "600 K": [377, 297, 136, null], "900 K": [93, 292, 188, 78]}, "c": {"300 K": [388, 201, 71, null], "600 K": [408, 297, 135, null], "900 K": [161, 308, 187, 77]}}, "conductivity_over_relaxation_time_1e18_per_ohm_m_s": {"300 K": [0.1, 1.0, 8.9, null], "600 K": [0.12, 0.94, 8.5, null], "900 K": [0.53, 1.0, 8.1, 66]}, "conductivity_over_relaxation_time_by_axis_1e18_per_ohm_m_s": {"a": {"300 K": [0.1, 1.0, 9.0, null], "600 K": [0.12, 0.94, 8.6, null], "900 K": [0.55, 1.0, 8.2, 67]}, "c": {"300 K": [0.1, 1.0, 8.8, null], "600 K": [0.11, 0.93, 8.4, null], "900 K": [0.48, 0.99, 8.0, 64]}}, "undoped_seebeck_coefficient_microvolt_per_K": {"300 K": 148, "600 K": 86, "900 K": 61}, "undoped_seebeck_coefficient_with_scattering_by_density_of_states_microvolt_per_K": {"300 K": 298, "600 K": 168, "900 K": 127}, "undoped_seebeck_coefficient_by_axis_microvolt_per_K": {"a": {"300 K": 84, "600 K": 54, "900 K": 39}, "c": {"300 K": 306, "600 K": 162, "900 K": 113}}, "undoped_conductivity_over_relaxation_time_1e18_per_ohm_m_s": {"300 K": 0.00032, "600 K": 0.065, "900 K": 0.51}, "undoped_conductivity_over_relaxation_time_by_axis_1e18_per_ohm_m_s": {"a": {"300 K": 0.00034, "600 K": 0.069, "900 K": 0.53}, "c": {"300 K": 0.00028, "600 K": 0.058, "900 K": 0.46}}, "undoped_carriers_of_each_sign_per_cm3": {"300 K": 1800000000000000.0, "600 K": 4e+17, "900 K": 3.4e+18}, "fermi_level_below_the_valence_band_top_eV": {"300 K": [-0.04, 0.03, 0.16, null], "600 K": [-0.15, -0.03, 0.14, null], "900 K": [-0.19, -0.1, 0.1, 0.49]}, "conductivity_mass_in_electron_masses": {"300 K": [0.27, 0.27, 0.32, null], "600 K": [0.3, 0.3, 0.33, null], "900 K": [0.32, 0.33, 0.35, 0.43]}, "seebeck_mass_in_electron_masses": {"300 K": [0.44, 0.45, 0.53, null], "600 K": [0.5, 0.5, 0.57, null], "900 K": [0.56, 0.57, 0.62, 0.89]}, "highest_power_factor_over_relaxation_time_1e10_W_per_m_K2_s": {"300 K": 4.8, "600 K": 19, "900 K": 39}, "doping_at_that_power_factor_per_cm3": {"300 K": 7e+20, "600 K": 1e+21, "900 K": 1e+21}, "seebeck_coefficient_at_that_power_factor_microvolt_per_K": {"300 K": 32, "600 K": 54, "900 K": 77}, "with_a_coefficient_of_at_least_100_microvolt_per_K": {"highest_power_factor_over_relaxation_time_1e10_W_per_m_K2_s": {"300 K": 4.8, "600 K": 17, "900 K": 38}, "doping_at_that_power_factor_per_cm3": {"300 K": 4e+19, "600 K": 2e+20, "900 K": 5e+20}, "seebeck_coefficient_at_that_power_factor_microvolt_per_K": {"300 K": 117, "600 K": 101, "900 K": 102}}, "gap_of_these_bands_eV": 0.43}, "ground_state": {"method": "r²SCAN+rVV10", "program": "dft", "energy_above_hull_meV_per_atom": 39, "magnetic_order": "none"}, "notes_on_the_results": {"notes": ["The undoped crystal's own electrons and holes change the coefficient by 10 μV/K or more up to 10¹⁸ per cm³ at 600 K and up to 10¹⁹ at 900 K, and the second set's often at heavier doping and lower temperature too. Those values hang on the gap, and on giving electrons and holes the same relaxation time. r²SCAN usually makes a gap too narrow. HSE06 gives these bands a gap of 0.73 eV.", "The bands have a gap of 0.43 eV, against a gap of 0.61 eV without spin–orbit coupling.", "Within 0.3 eV of their top, the valence bands have maxima at Γ (one valley, shared by 2 bands).", "A null Seebeck coefficient at one doping is where the Fermi level would lie over 0.5 eV beyond the gap, which wasn't calculated.", "The highest power factor is sought among the dopings of 10¹⁷ to 10²¹ per cm³ that give the coefficient the carriers' own sign, and leave the Fermi level within 0.5 eV of the gap. At 600 and 900 K it is still rising at one of those limits. At 300, 600 and 900 K its coefficient is under 100 μV/K in size, so the carriers' own conduction of heat would leave a poor thermoelectric."]}, "run_times": {"this_property": ["r²SCAN single point, 2 runs (8 atoms): 6 s (75 k-points) and 8 s (200 k-points) on 4 vCPUs (AMD EPYC).", "r²SCAN single point with band energies, 3 runs (8 atoms, 147 k-points): from 8 s (bands at 6 k-points) to 13 s (bands at 70 k-points) on 4 vCPUs (AMD EPYC), summing to 29 s.", "r²SCAN+SOC single point with band energies, 4 runs (8 atoms, 5×5×5 k-mesh): from 9 s (bands at 27 k-points) to 23 s (bands at 94 k-points) on 16 vCPUs (AMD EPYC), summing to 62 s.", "BoltzTraP2, band interpolation and Boltzmann transport (8 atoms, 16 bands, 209 irreducible k-points): 10 s on 4 vCPUs (Intel Xeon).", "BoltzTraP2, band interpolation and search for valleys (8 atoms, 16 bands, 209 irreducible k-points): 10 s on 4 vCPUs (Intel Xeon).", "Together these used 21 vCPU-minutes."]}}